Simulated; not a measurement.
{"material": "HfO2 with Sr on 3.12% of the cation sites and Mo on 3.12% of the cation sites, stress-free", "series": ["Fluorite oxides with 1 Sr on cation sites and 1 Mo on cation sites, in a cell of 32 formula units, stress-free: the host changes", "HfO2 with 1 X on cation sites and 1 Mo on cation sites, in a cell of 32 formula units, stress-free: the element X changes", "HfO2 with n Sr on cation sites and n Mo on cation sites, in a cell of 32 formula units, stress-free: the number n changes"], "method": "Plane-wave PAW DFT in our DFT code, with static nuclei, in a neutral periodic cell of 32 formula units, Hf30SrMoO64. Structures were searched with the learned potential PET-MAD, which also proposed the steps, and relaxed on r²SCAN+rVV10's forces at the k-point (¼, ¼, ¼). Values in r²SCAN, PBEsol and LDA are each relaxed again in that functional, on its own lattice, and HSE06's are single points on the r²SCAN+rVV10 structures. Energies, gaps and charges are taken on four k-points that include Γ, after a search for lower electronic states, which also tries spin in the main method, and in the others if the gap is narrow. A gap is between the last filled and the first empty level there, a defect's included. The smooth cutoff is centred at 570 eV, or 510 eV in HSE06. The cell's edges are free and its angles held. The polar phase's long axis is a, its polar and spacer layers alternate along b, and its polar axis is c. Space groups are those of the pure oxides. The starting state was tested for a plateau by relaxing its atoms further, towards 0.001 eV/Å, and then its cell if they moved, and any fall of over 0.5 meV per formula unit was kept. The reversed states and any minimum on a route weren't tested so. The cations are in one fixed quasi-random arrangement. Coordinations are Hoppe's effective ones, with their weighted bond lengths. The dopants' and vacancies' sites aren't searched again in the reversed state, so it can differ in energy. Uniform reversal is a climbing elastic band on which the rows of anions along c are held in step, as is the ions' net shift along a and b. The atoms are otherwise free. A barrier is its top over the starting state. That top wasn't tested for a second unstable direction, so a lower way may lie beside it. The polarisation is half the charge that a reversal moves along c, by Berry phases. Those phases, and the images' and the reversed state's energies, are at (¼, ¼, ¼). The steepest slope is the field along c at which the band's own path would run downhill throughout. Nothing is relaxed in a field, so it only estimates the intrinsic coercive field. Real films switch by nuclei and moving walls, at lower fields. The free path holds no atoms, and its barrier depends on the cell's size. It was searched with PET-MAD, on which its way between the saddles rests. The other methods have only the saddle that is highest in the main one.", "known_errors": ["The checks against measurements give mean differences, for r²SCAN+rVV10 unless another method is named. Our marks were set beforehand. A value's is in brackets, and changes between compositions or stresses have to be within 50% of their size, with 80% going the right way.", "The polarisation by the tetragonal route, against spontaneous ones inferred from Y-doped HfO2 films: 12% off on 3 values (mark 20%). This met our marks.", "That polarisation, against √3 times the remanent one of (111) HfO2 films with Ce, Y or Zr: 2.1 times as large on 5 values (mark 20%); the changes are 46% off; 2 of 2 go the right way. This missed our marks. A remanent value counts only the part of a film that is polar and switches.", "The steepest slope of a uniform reversal's energy against its polarisation, on the route where it's least, against the coercive fields along c of (111) HfO2 films with Ce, Y or Zr: 7.7 times as large on 5 values (mark 50%). This missed our marks. Films switch by nuclei and moving walls.", "Barriers have no measured values. Other dopants weren't checked, nor the effects of vacancies or strain.", "VASP's r²SCAN+rVV10 differs by 4% on 22 barriers (of 74 meV per formula unit on average).", "In undoped crystals, on 24 barriers (of 106 meV per formula unit on average), the differences from the RPA are 5% for r²SCAN+rVV10, 7% for r²SCAN, 5% for PBEsol, 9% for LDA and 12% for HSE06.", "The free path is searched twice, the second time harder, and the lower sound one is kept. ", "Our DFT code warns that the Berry phases' mesh is coarse, but 2×2×4 k-points changed 15 polarisations by 0.3% at most.", "Another quasi-random arrangement of the dopants changed 48 uniform barriers by 11% on average, and 37 meV per formula unit at most."], "doubts": ["Some of these results are doubtful; see the notes after them."], "starting_state": {"r²SCAN+rVV10": {"a_b_c_A": [5.246, 5.032, 5.061], "volume_per_cation_site_A3": 33.4, "by_element": {"Sr": {"coordination": 6.8, "bond_A": 2.376, "bader_charge_e": 1.59}, "Hf": {"coordination": 6.7, "bond_A": 2.129, "bader_charge_e": 2.73}, "Mo": {"coordination": 6.0, "bond_A": 1.963, "bader_charge_e": 2.85}, "O": {"coordination": 3.3, "bond_A": 2.121, "bader_charge_e": -1.35}}, "mean_anion_shifts_from_fluorite_A": {"tetragonal_along_a": 0.355, "polar_along_c": 0.283, "antipolar_along_c": 0.284}}, "gap_eV": {"r²SCAN+rVV10": 2.01, "HSE06": 2.99}}, "uniform_reversal": {"by the tetragonal structure": {"motion": "The threefold oxygens go back through their fluorite sites, and the same layers end polar.", "barrier_meV_per_formula_unit": {"r²SCAN+rVV10": 57.7, "PBEsol": 54.9, "LDA": 54.9, "HSE06": 45.8}, "polarisation_uC_per_cm2": {"r²SCAN+rVV10": 52.9, "r²SCAN": 50.1, "PBEsol": 53.1, "LDA": 56.2}, "steepest_slope_as_a_field_there_and_back_MV_per_cm": {"r²SCAN+rVV10": [14.0, 12.8], "PBEsol": [13.4, 12.2], "LDA": [14.0, 13.5]}, "reversed_state's_energy_meV_per_formula_unit": {"r²SCAN+rVV10": -7.6, "r²SCAN": -7.6, "PBEsol": -6.7, "LDA": -6.5}, "no_field": "In r²SCAN the band takes another way, or is too irregular for one.", "r²SCAN+rVV10": {"tetragonal_minimum": "yes", "anions'_mean_travel_against_the_cations_A": 0.567, "effective_charge_of_an_anion_over_that_travel_e": -1.95, "images": {"charge_switched_uC_per_cm2": [0.0, 8.3, 16.3, 24.5, 33.3, 45.3, 56.6, 66.0, 72.5, 83.2, 91.6, 98.7, 105.9], "energy_meV_per_formula_unit": [0.0, 10.2, 32.3, 51.9, 57.6, 49.2, 39.9, 43.4, 45.3, 36.7, 16.9, -0.4, -7.6], "largest_force_left_eV_per_A": 0.06}}, "top": {"r²SCAN+rVV10": {"a_b_c_A": [5.251, 5.068, 5.069], "volume_per_cation_site_A3": 33.73, "by_element": {"Sr": {"coordination": 7.6, "bond_A": 2.418, "bader_charge_e": 1.59}, "Hf": {"coordination": 6.2, "bond_A": 2.119, "bader_charge_e": 2.73}, "Mo": {"coordination": 4.4, "bond_A": 1.84, "bader_charge_e": 2.85}, "O": {"coordination": 3.0, "bond_A": 2.106, "bader_charge_e": -1.35}}, "mean_anion_shifts_from_fluorite_A": {"tetragonal_along_a": 0.314, "polar_along_c": 0.099, "antipolar_along_c": 0.1}}, "gap_eV": {"r²SCAN+rVV10": 2.46, "HSE06": 3.47}}}, "with the layers changing roles": {"motion": "The spacer layers turn polar as the polar ones turn into spacers. Halfway is the Pbcn structure, or the tetragonal one where the antipolar shift vanishes.", "barrier_meV_per_formula_unit": {"r²SCAN+rVV10": 70.9, "r²SCAN": 45.2, "PBEsol": 67.8, "HSE06": 32.3}, "HSE06_along_the_band": {"about": "The r²SCAN+rVV10 top is image 8, where the start is 0. HSE06 was run on each inner image whose r²SCAN+rVV10 energy over the start is positive and exceeds 80% of HSE06's at that top, and its highest counts as its top. Its own path wasn't relaxed.", "energy_by_image_meV_per_formula_unit": {"2": 15.5, "3": 21.1, "4": 13.5, "5": -2.1, "6": -13.6, "7": 5.6, "8": 27.3, "9": 32.3, "10": 22.1}}, "another_way": "In r²SCAN+rVV10 this band keeps an antipolar shift halfway, as the Pbcn structure does. A second band to the same state, begun by the tetragonal structure, has a barrier of 60.1 meV per formula unit. So this route's other values aren't for the lowest way to that state.", "polarisation_uC_per_cm2": {"r²SCAN+rVV10": 53.1, "r²SCAN": 50.3, "PBEsol": 53.2, "LDA": 56.2}, "steepest_slope_as_a_field_there_and_back_MV_per_cm": {"r²SCAN+rVV10": [11.8, 12.8], "r²SCAN": [17.4, 9.6], "PBEsol": [11.6, 12.2]}, "reversed_state's_energy_meV_per_formula_unit": {"r²SCAN+rVV10": 1.5, "r²SCAN": 1.8, "PBEsol": 1.3, "LDA": 0.8}, "no_field": "In LDA the band takes another way, or is too irregular for one.", "antipolar_shift_near_halfway_A": {"r²SCAN+rVV10": 0.39, "r²SCAN": 0.4, "PBEsol": 0.39, "LDA": 0.02}, "r²SCAN+rVV10": {"anions'_mean_travel_against_the_cations_A": 0.568, "effective_charge_of_an_anion_over_that_travel_e": -1.95, "images": {"charge_switched_uC_per_cm2": [0.0, 10.2, 21.0, 31.3, 40.2, 47.9, 53.1, 57.0, 64.7, 74.6, 84.9, 96.0, 106.2], "energy_meV_per_formula_unit": [0.0, 12.5, 38.4, 57.4, 62.4, 59.7, 55.9, 64.1, 70.9, 64.5, 42.7, 14.1, 1.5], "largest_force_left_eV_per_A": 0.06}}, "top": {"r²SCAN+rVV10": {"a_b_c_A": [5.517, 5.007, 5.125], "volume_per_cation_site_A3": 35.39, "by_element": {"Sr": {"coordination": 6.5, "bond_A": 2.394, "bader_charge_e": 1.59}, "Hf": {"coordination": 5.8, "bond_A": 2.087, "bader_charge_e": 2.73}, "Mo": {"coordination": 5.2, "bond_A": 1.89, "bader_charge_e": 2.9}, "O": {"coordination": 2.8, "bond_A": 2.078, "bader_charge_e": -1.35}}, "mean_anion_shifts_from_fluorite_A": {"tetragonal_along_a": 0.474, "polar_along_c": -0.071, "antipolar_along_c": 0.307}}, "gap_eV": {"r²SCAN+rVV10": 2.58, "HSE06": 3.58}}}, "across the cation planes": {"motion": "The threefold oxygens go on through a plane of cations, by the Pbcm structure. That moves charge the opposite way to the other two routes.", "barrier_meV_per_formula_unit": {"r²SCAN+rVV10": 154.8, "r²SCAN": 167.8, "PBEsol": 155.0, "LDA": 151.2, "HSE06": 183.1}, "polarisation_uC_per_cm2": {"r²SCAN+rVV10": 68.3, "r²SCAN": 70.3, "PBEsol": 68.2, "LDA": 67.4}, "steepest_slope_as_a_field_there_and_back_MV_per_cm": {"r²SCAN+rVV10": [17.7, 19.1], "r²SCAN": [18.8, 20.1], "PBEsol": [18.3, 20.0], "LDA": [18.7, 20.7]}, "reversed_state's_energy_meV_per_formula_unit": {"r²SCAN+rVV10": 1.6, "r²SCAN": 1.9, "PBEsol": 1.4, "LDA": 0.9}, "r²SCAN+rVV10": {"anions'_mean_travel_against_the_cations_A": 0.698, "effective_charge_of_an_anion_over_that_travel_e": -2.04, "images": {"charge_switched_uC_per_cm2": [0.0, 8.0, 18.5, 32.6, 50.0, 70.2, 88.7, 104.5, 117.8, 128.5, 136.6], "energy_meV_per_formula_unit": [0.0, 9.7, 42.3, 92.9, 137.6, 154.7, 140.5, 97.2, 45.2, 11.4, 1.6], "largest_force_left_eV_per_A": 0.07}}, "top": {"r²SCAN+rVV10": {"a_b_c_A": [5.254, 4.97, 4.999], "volume_per_cation_site_A3": 32.64, "by_element": {"Sr": {"coordination": 6.9, "bond_A": 2.405, "bader_charge_e": 1.58}, "Hf": {"coordination": 6.3, "bond_A": 2.12, "bader_charge_e": 2.72}, "Mo": {"coordination": 5.6, "bond_A": 1.921, "bader_charge_e": 2.83}, "O": {"coordination": 3.1, "bond_A": 2.102, "bader_charge_e": -1.34}}, "mean_anion_shifts_from_fluorite_A": {"tetragonal_along_a": 0.375, "polar_along_c": 0.634, "antipolar_along_c": 0.631}}, "gap_eV": {"r²SCAN+rVV10": 2.06, "HSE06": 3.04}}}}, "easiest_uniform_route": {"r²SCAN+rVV10": "by the tetragonal structure", "HSE06": "with the layers changing roles", "note": "r²SCAN+rVV10 counts the second band with the layers changing roles. The other methods have only the first bands."}, "lowest_free_path_found": {"search": "PET-MAD relaxed 14 paths, towards 3 reversed states. The one that was kept, by its r²SCAN+rVV10 top, began as the route by the tetragonal structure, taken as a moving front. It has 2 high summits in PET-MAD, of which r²SCAN+rVV10 refined 2. No path began from the second, lower band with the layers changing roles, which might have led to a lower one.", "barrier_meV_per_formula_unit": {"r²SCAN+rVV10": 39.8, "PBEsol": 37.0, "HSE06": 30.7}, "r²SCAN+rVV10": {"barrier_eV_per_cell": 1.27, "barrier_over_the_lowest_uniform_one": 0.69, "rows_of_oxygen_at_the_top": {"under a fifth of the way": 0, "on their way": 8, "over four fifths of the way": 0}}, "top": {"r²SCAN+rVV10": {"a_b_c_A": [5.197, 5.084, 5.072], "volume_per_cation_site_A3": 33.5, "by_element": {"Sr": {"coordination": 7.9, "bond_A": 2.43, "bader_charge_e": 1.59}, "Hf": {"coordination": 6.5, "bond_A": 2.129, "bader_charge_e": 2.74}, "Mo": {"coordination": 4.3, "bond_A": 1.825, "bader_charge_e": 2.83}, "O": {"coordination": 3.2, "bond_A": 2.115, "bader_charge_e": -1.35}}, "mean_anion_shifts_from_fluorite_A": {"tetragonal_along_a": 0.278, "polar_along_c": 0.053, "antipolar_along_c": 0.016}}, "gap_eV": {"r²SCAN+rVV10": 2.64, "HSE06": 3.66}}}, "changes": {"from": "HfO2, stress-free", "the barrier to uniform reversal by the tetragonal structure, in meV per formula unit": {"r²SCAN+rVV10": -27.9, "PBEsol": -24.9, "LDA": -24.0, "HSE06": -34.4, "methods_agree_on_the_sign": "yes among these, but there is no value in r²SCAN"}, "the barrier to uniform reversal with the layers changing roles, in meV per formula unit": {"r²SCAN+rVV10": -21.9, "r²SCAN": -20.3, "PBEsol": -22.5, "HSE06": -19.7, "methods_agree_on_the_sign": "yes among these, but there is no value in LDA"}, "the barrier to uniform reversal across the cation planes, in meV per formula unit": {"r²SCAN+rVV10": -12.9, "r²SCAN": -14.2, "PBEsol": -15.5, "LDA": -15.0, "HSE06": -17.0, "methods_agree_on_the_sign": "yes"}, "the barrier on the lowest free path found, in meV per formula unit": {"r²SCAN+rVV10": -21.1, "PBEsol": -23.0, "methods_agree_on_the_sign": "yes among these, but there is no value in r²SCAN and LDA", "note": "The two paths lead to different reversed states, by different routes, which the methods can rank differently."}, "the polarisation that reverses by the tetragonal structure, in μC/cm²": {"r²SCAN+rVV10": -1.0, "r²SCAN": -2.1, "PBEsol": -1.3, "LDA": -0.7, "methods_agree_on_the_sign": "yes"}, "the polarisation that reverses across the cation planes, in μC/cm²": {"r²SCAN+rVV10": 0.1, "r²SCAN": 1.0, "PBEsol": 0.5, "LDA": 0.0, "methods_agree_on_the_sign": "too close to tell"}}, "r²SCAN+rVV10_structure_at_the_top_by_the_tetragonal_structure": {"cell_A": [[10.502, 0.0, 0.0], [0.0, 10.136, 0.0], [0.0, 0.0, 10.139]], "fractional_positions": {"Sr": "0.0048 0.9982 0.0194", "Hf": "0.0035 0.0042 0.5208; 0.9951 0.2447 0.2646; 0.0066 0.2487 0.7660; 0.9950 0.4976 0.0114; 0.9887 0.5063 0.5202; 0.9902 0.7476 0.2672; 0.0028 0.7484 0.7740; 0.2388 0.0021 0.2643; 0.2419 0.9971 0.7606; 0.2591 0.2390 0.0024; 0.2628 0.2369 0.5132; 0.2391 0.5005 0.7615; 0.2665 0.7518 0.0174; 0.2544 0.7401 0.5088; 0.5041 0.0058 0.0115; 0.5106 0.9966 0.5066; 0.5007 0.2476 0.2659; 0.4916 0.2440 0.7610; 0.5110 0.5117 0.0039; 0.5160 0.4966 0.5084; 0.5051 0.7564 0.2529; 0.4856 0.7423 0.7522; 0.7437 0.0141 0.2559; 0.7440 0.0048 0.7696; 0.7566 0.2495 0.0056; 0.7630 0.2458 0.5145; 0.7386 0.5067 0.2578; 0.7415 0.5092 0.7610; 0.7608 0.7561 0.0088; 0.7595 0.7596 0.5162", "Mo": "0.2315 0.4958 0.2640", "O": "0.1520 0.1416 0.1504; 0.1047 0.1361 0.3946; 0.1518 0.1258 0.6367; 0.1248 0.1414 0.8821; 0.0788 0.3926 0.1624; 0.1678 0.3858 0.3933; 0.0905 0.3851 0.6438; 0.1573 0.3876 0.9062; 0.1625 0.6138 0.1481; 0.0966 0.6289 0.3938; 0.1449 0.6328 0.6439; 0.1021 0.6297 0.9010; 0.1179 0.8584 0.1711; 0.1686 0.8960 0.4240; 0.0831 0.8925 0.6675; 0.1672 0.8718 0.8979; 0.3982 0.1403 0.1312; 0.3599 0.1048 0.3865; 0.4002 0.1108 0.6335; 0.3603 0.1071 0.8854; 0.3235 0.3809 0.1721; 0.4174 0.3455 0.4244; 0.3309 0.3470 0.6733; 0.4134 0.3541 0.9213; 0.4082 0.6364 0.1269; 0.3346 0.5953 0.3730; 0.3937 0.6073 0.6257; 0.3538 0.6121 0.8828; 0.3564 0.8837 0.1532; 0.4161 0.8396 0.4150; 0.3330 0.8498 0.6605; 0.4164 0.8528 0.9102; 0.6413 0.1424 0.1391; 0.6076 0.1278 0.3877; 0.6493 0.1316 0.6394; 0.6038 0.1393 0.8916; 0.5734 0.3997 0.1625; 0.6636 0.3804 0.4014; 0.5876 0.3864 0.6604; 0.6609 0.3968 0.9084; 0.6520 0.6361 0.1296; 0.5911 0.6214 0.3734; 0.6459 0.6291 0.6264; 0.6053 0.6399 0.8776; 0.5997 0.8949 0.1528; 0.6609 0.8829 0.3969; 0.5889 0.8808 0.6530; 0.6567 0.8986 0.9119; 0.8788 0.1378 0.1501; 0.8551 0.1092 0.3966; 0.9057 0.1417 0.6347; 0.8529 0.1285 0.8794; 0.8334 0.3830 0.1367; 0.9133 0.3629 0.4003; 0.8394 0.3889 0.6372; 0.9086 0.3645 0.8937; 0.9034 0.6267 0.1374; 0.8432 0.6170 0.3915; 0.8958 0.6377 0.6419; 0.8517 0.6113 0.8937; 0.8447 0.8666 0.1631; 0.9195 0.8550 0.4154; 0.8386 0.8922 0.6400; 0.8890 0.8563 0.8873"}}, "notes_on_the_results": {"doubts": ["In r²SCAN the band by the tetragonal structure doubles back, so its top (55.4 meV per formula unit) isn't counted as this route's barrier.", "In LDA the band with the layers changing roles doubles back, so its top (58.4 meV per formula unit) isn't counted as this route's barrier.", "In r²SCAN and LDA no saddle was found near the free path's top, so it has no value there."]}, "run_times": ["tighter r²SCAN+rVV10 relaxations of the phases in our DFT code, 15 runs (96 atoms): 68 to 356 s each on 8 vCPUs (AMD EPYC 9755).", "one route's r²SCAN+rVV10 relaxations and elastic bands in our DFT code, with starts and steps from PET-MAD, 5 runs (96 atoms): 770 to 1,660 s each on 8 vCPUs (AMD EPYC 9755).", "a search for paths with PET-MAD, and its r²SCAN+rVV10 saddles in our DFT code, 2 runs (96 atoms): 1,324 to 2,445 s each on 16 vCPUs (AMD EPYC 9755, Intel Xeon Platinum 8488C).", "r²SCAN+rVV10 single points in our DFT code, with a search for lower electronic states and Bader charges (96 atoms): 2,628 s on 8 vCPUs (AMD EPYC 9755).", "the phases, bands and saddle relaxed again in r²SCAN, in our DFT code, with steps from PET-MAD (96 atoms): 7,773 s on 8 vCPUs (AMD EPYC 9755).", "tighter r²SCAN relaxations of the phases in our DFT code (96 atoms): 371 s on 8 vCPUs (AMD EPYC 9755).", "r²SCAN single points in our DFT code, with a search for lower electronic states (96 atoms): 971 s on 8 vCPUs (AMD EPYC 9755).", "the phases, bands and saddle relaxed again in PBEsol, in our DFT code, with steps from PET-MAD (96 atoms): 2,146 s on 8 vCPUs (AMD EPYC 9755).", "tighter PBEsol relaxations of the phases in our DFT code (96 atoms): 364 s on 8 vCPUs (AMD EPYC 9755).", "PBEsol single points in our DFT code, with a search for lower electronic states (96 atoms): 270 s on 8 vCPUs (AMD EPYC 9755).", "the phases, bands and saddle relaxed again in LDA, in our DFT code, with steps from PET-MAD (96 atoms): 4,982 s on 8 vCPUs (AMD EPYC 9755).", "tighter LDA relaxations of the phases in our DFT code (96 atoms): 276 s on 8 vCPUs (AMD EPYC 9755).", "LDA single points in our DFT code, with a search for lower electronic states (96 atoms): 197 s on 8 vCPUs (AMD EPYC 9755).", "HSE06 single points in our DFT code, with a search for lower electronic states, 2 runs (96 atoms): 83 to 93 s each on one H100.", "r²SCAN+rVV10 single points in our DFT code, with a search for lower electronic states and Berry phases (96 atoms): 2,580 s on 8 vCPUs (AMD EPYC 9755).", "r²SCAN single points in our DFT code, with a search for lower electronic states and Berry phases (96 atoms): 3,450 s on 8 vCPUs (AMD EPYC 9755).", "PBEsol single points in our DFT code, with a search for lower electronic states and Berry phases (96 atoms): 814 s on 8 vCPUs (AMD EPYC 9755).", "LDA single points in our DFT code, with a search for lower electronic states and Berry phases (96 atoms): 883 s on 8 vCPUs (AMD EPYC 9755).", "r²SCAN+rVV10 single points in our DFT code, with a search for lower electronic states, 3 runs (96 atoms): 245 to 410 s each on 8 vCPUs (AMD EPYC 9755)."]}